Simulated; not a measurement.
{"formula": "ScTiFeSi2", "space_group": "C2/m", "property": "Bader charges", "method": {"name": "r²SCAN, with Bader's analysis of the density", "program": "our DFT code", "known_error": "In our tests on over 100 crystals, our DFT code's and VASP's mean charges of an element differed by 0.01 e in the median, and by about 0.3 e at most, in perchlorates, where our DFT code's match a calculation with all the electrons."}, "notes": ["Sites are numbered by element in the order of the structure's list, and are given only where an element's atoms differ by 0.05 e or more.", "A Bader charge is not an oxidation state: in a salt it's usually smaller, and in an alloy it also counts how the atoms share the space.", "Our own script averages the atoms' charges, and gives any maximum of the density on a bond between two like atoms of a non-metal or metalloid to those atoms.", "Electrons between the atoms, as in an electride, count as an atom's unless the density has a maximum there.", "The remaining notes are on the crystal's structure and ground state.", "r²SCAN puts the magnetic metals Cr, Fe and Co too low in energy beside many of their compounds, so one that has been made can seem unstable, most of all where that element is among its competing phases.", "r²SCAN can give a metal moments that are too large, or that the real one lacks, and can choose the wrong order."], "structure": {"cell": {"a": 9.524, "b": 3.915, "c": 9.31, "beta": 119.56}, "sites": [["Sc", "4i", 0.0061, 0, 0.1786], ["Ti", "4i", 0.1768, 0, 0.5982], ["Fe", "4i", 0.2795, 0, 0.1293], ["Si", "4i", 0.3495, 0, 0.9251], ["Si", "4i", 0.4795, 0, 0.6174]], "relaxed_in": "r²SCAN", "starting_structure": "a calculated one from the Open Quantum Materials Database"}, "values": {"mean_charges_e": {"Sc": 1.54, "Ti": 1.26, "Fe": -0.69, "Si": -1.05}, "charges_of_unlike_sites_e": {"Si1": -0.68, "Si2": -1.42}, "mean_basin_volumes_Å3": {"Sc": 10.4, "Ti": 12.0, "Fe": 14.6, "Si": 19.3}}, "ground_state": {"method": "r²SCAN", "program": "our DFT code", "energy_above_hull_meV_per_atom": 93, "magnetic_order": "antiferromagnetic"}, "run_times": {"this_property": ["Our DFT code, r²SCAN single point with Bader charges (10 atoms, 675 k-points, spin-polarised): 2.0 min on 16 vCPUs (Intel Xeon)."]}}